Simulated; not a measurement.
{"formula": "C32H30Ag2N4O8", "space_group": "P-1", "property": "band gap under pressure", "method": {"name": "r²SCAN+rVV10, from cells of slightly less and more volume with the shape and atoms relaxed, at 0 K", "program": "dft", "known_error": "In our tests of r²SCAN on nine mostly stiff crystals without moments, the gap's dE/d ln V was on average 1.0 eV from the measured one and its dE/dP 7 meV per GPa, though a soft crystal's error per GPa can be many times that."}, "notes": ["Its molecules, chains or layers are only weakly bound to one another, so the modulus, and any slope per GPa, is rough.", "The remaining notes are on the crystal's structure and ground state.", "r²SCAN+rVV10 puts Cu's and Ag's filled d levels too high, so such a compound's gap is typically 0.6 to 1.1 eV too narrow, and can close."], "caution": "Some of these results are doubtful; see the notes after them.", "values": {"gap_slope_with_pressure_meV_per_GPa": -15.9, "gap_slope_with_log_volume_eV": 0.29, "least_direct_gap_slope_with_log_volume_eV": 0.44, "hydrostatic_bulk_modulus_GPa": 18.3}, "structure": {"cell": {"a": 6.877, "b": 9.302, "c": 11.355, "alpha": 89.28, "beta": 95.56, "gamma": 107.85}, "sites": [["Ag", "2i", 0.2567, 0.4823, 0.458], ["C", "2i", 0.1363, 0.3515, 0.0803], ["C", "2i", 0.1428, 0.3523, 0.2026], ["C", "2i", 0.1439, 0.3557, 0.8208], ["C", "2i", 0.1493, 0.3623, 0.6995], ["C", "2i", 0.2439, 0.9677, 0.3063], ["C", "2i", 0.2346, 0.4856, 0.891], ["C", "2i", 0.2373, 0.4819, 0.0213], ["C", "2i", 0.2854, 0.9926, 0.0903], ["C", "2i", 0.324, 0.6168, 0.7101], ["C", "2i", 0.3255, 0.6186, 0.8319], ["C", "2i", 0.3438, 0.601, 0.2139], ["C", "2i", 0.3429, 0.6086, 0.0923], ["C", "2i", 0.3073, 0.0055, 0.8735], ["C", "2i", 0.3725, 0.983, 0.2036], ["C", "2i", 0.3955, 0.9995, 0.9907], ["C", "2i", 0.4205, 0.0152, 0.779], ["O", "2i", 0.0086, 0.1696, 0.4524], ["O", "2i", 0.0757, 0.995, 0.2859], ["O", "2i", 0.3097, 0.9261, 0.4041], ["O", "2i", 0.4352, 0.2446, 0.5295], ["N", "2i", 0.2379, 0.4906, 0.6443], ["N", "2i", 0.245, 0.4753, 0.2691], ["H", "2i", 0.0116, 0.0892, 0.3977], ["H", "2i", 0.1081, 0.8729, 0.5007], ["H", "2i", 0.048, 0.2485, 0.0327], ["H", "2i", 0.0648, 0.2524, 0.2496], ["H", "2i", 0.071, 0.247, 0.8577], ["H", "2i", 0.0835, 0.2617, 0.6447], ["H", "2i", 0.1279, 0.9946, 0.078], ["H", "2i", 0.1482, 1.0026, 0.8568], ["H", "2i", 0.2888, 0.1965, 0.5082], ["H", "2i", 0.3953, 0.7179, 0.6622], ["H", "2i", 0.3981, 0.7249, 0.8787], ["H", "2i", 0.4284, 0.714, 0.0551], ["H", "2i", 0.428, 0.6968, 0.271], ["H", "2i", 0.3513, 0.0208, 0.6898], ["H", "2i", 0.5004, 0.8351, 0.4567]], "relaxed_in": "r²SCAN+rVV10", "starting_structure": "a measured one from the Crystallography Open Database"}, "ground_state": {"method": "r²SCAN+rVV10", "program": "dft", "energy_above_hull_meV_per_atom": 186, "band_gap_eV": 1.63, "magnetic_order": "none"}, "notes_on_the_results": {"notes": ["With 2% less and more volume (steps of 0.02 in ln V), and the shape and atoms relaxed, the pressure changes by +0.40 and −0.34 GPa, which is a bulk modulus of 18.3 GPa. Each 1% of volume changes a by 0.41%, b by 0.64% and c by 0.04%, and the angles too.", "The r²SCAN+rVV10 gap changes by −6 meV when squeezed and by +6 meV when stretched, so dE/d ln V is 0.29 eV and dE/dP is −15.9 meV per GPa.", "The least direct gap changes by −8 meV when squeezed and by +9 meV when stretched, so its dE/d ln V is 0.44 eV and its dE/dP is −24.0 meV per GPa.", "A slope of under 1 eV in the volume is within the method's error, so even its sign is unsure.", "The remaining notes are on the crystal's structure and ground state.", "Its volume ends 7% smaller than in the measured structure from which it began. The calculation leaves out thermal and zero-point expansion."]}, "run_times": {"this_property": ["r²SCAN+rVV10 relaxation in a fixed cell, 11 runs (76 atoms, 72 k-points): from 75 s (5 steps) to 4.0 min (9 steps) on 16 vCPUs, summing to 26 min.", "r²SCAN+rVV10 single point with band energies, 3 runs (76 atoms): from 17 s to 62 s (both of those: 18 k-points, bands at 37 k-points) on 16 vCPUs, summing to 2.1 min.", "Together these used 7.6 vCPU-hours."]}}